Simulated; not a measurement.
{"formula": "Rb2SiOSe2", "space_group": "C2/m", "property": "refractive index and optical absorption", "method": {"name": "r²SCAN+rVV10 by independent particles, moved to HSE06's gap, without excitons, local fields, phonons or spin–orbit coupling", "program": "dft", "known_error": "In our tests on 54 crystals with direct gaps over 1.2 eV, it missed the refractive index measured below the gap by 3% on average, while Abbe numbers were about a quarter too high, and absorption near the edge was often only half the measured."}, "notes": ["The onsets share the error of HSE06's gap. In our tests on 150 semiconductors to which it gave 1 to 4 eV, HSE06 missed the measured gap by 0.3 eV on average, and was up to about 1 eV too narrow in ionic ones.", "The remaining notes are on the crystal's structure and ground state.", "The gap in r²SCAN+rVV10 is typically 20 to 30% too narrow, by our tests."], "caution": "Some of these results are doubtful; see the notes after them.", "structure": {"cell": {"a": 13.931, "b": 6.802, "c": 9.765, "beta": 130.28}, "sites": [["Rb", "4i", 0.0701, 0, 0.324], ["Rb", "4i", 0.2949, 0, 0.1935], ["Si", "4i", 0.401, 0, 0.8458], ["O", "4g", 0, 0.3245, 0], ["Se", "4i", 0.2145, 0, 0.776], ["Se", "4i", 0.3953, 0, 0.6141]], "relaxed_in": "r²SCAN+rVV10", "starting_structure": "a calculated one, made by putting other elements into a structure from the Materials Project or the Crystallography Open Database and relaxing it with the learned potential PET-OMat"}, "values": {"refractive_index_at_long_wavelengths": 1.85, "electronic_permittivity": 3.4, "refractive_index_at_589_nm": 1.9, "refractive_index_at_589_nm_by_polarisation": {"along b": 1.79, "at 59° from c": 1.86, "at 19° from a": 2.04}, "birefringence_at_long_wavelengths": 0.215, "birefringence_at_589_nm": 0.251, "abbe_number": 22, "onset_of_direct_absorption_at_1_per_μm_eV": 4.07, "onset_above_band_gap_eV": 0.26, "onset_of_direct_absorption_at_10_per_μm_eV": 4.67, "direct_absorption_at_589_nm_per_μm": 0, "efficiency_of_an_ideal_solar_cell_0.5_μm_thick_by_direct_absorption_percent": 0.0}, "ground_state": {"method": "r²SCAN+rVV10", "program": "dft", "energy_above_hull_meV_per_atom": 76, "magnetic_order": "none"}, "notes_on_the_results": {"notes": ["Every transition is moved up by 0.57 eV, which makes the least direct gap 3.93 eV, as in HSE06. The band gap in HSE06 is 3.81 eV, and without phonons nothing is absorbed between the two.", "The transition across r²SCAN+rVV10's least direct gap, at Γ, is allowed: its Kane energy 2|p|²/m is 1.16 eV, as a mean over polarisations. That is summed over the 2 transitions within about 0.03 eV of the lowest.", "Some polarisation reaches 1 per μm at 3.96 eV, and at 4.38 eV all of them do, a spread of 0.42 eV. The first polarisation lies at 18° from a and the last along b, 90° apart.", "Up to 11 eV, the mean ε₂, smoothed by 0.1 eV, has peaks of 4.2 at 6.2 eV, 4.2 at 7.9 eV, 4.1 at 8.5 eV and 4.3 at 9.4 eV.", "Spin–orbit coupling, which is left out, narrows the band gap by 0.07 eV, and may move the onsets by as much."]}, "run_times": {"this_property": ["HSE06 single point with band energies (12 atoms, 18 k-points, bands at 5 k-points): 25 s on 16 vCPUs (Intel Xeon).", "r²SCAN+rVV10 single point with independent-particle optics (12 atoms, 48 k-points, 123 bands, k·p interpolation between the k-points): 32 s on 4 vCPUs (AMD EPYC).", "r²SCAN+rVV10 single point with independent-particle optics (12 atoms, 48 k-points, 1 k-point for the optics, 27 empty bands): 23 s on 4 vCPUs (AMD EPYC).", "Together these used 10 vCPU-minutes."]}}